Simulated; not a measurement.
{"formula": "Sr2CaGa", "space_group": "I-4", "property": "magnetic moments under pressure", "method": {"name": "r²SCAN, from cells of slightly less and more volume with the shape and atoms relaxed, at 0 K", "program": "dft", "known_error": "In our tests of r²SCAN on three strongly magnetic metals, the net moment's fall with pressure was within 12% of the measured one in two of them, but three times too small in YFe₂, and in 29 crystals whose d ln m/d ln V was 1 or more, another meta-GGA found no magnetic order in half, and typically differed by a factor of two in the rest."}, "caution": "Some of these results are doubtful; see the notes after them.", "structure": {"cell": {"a": 13.366, "c": 6.86}, "sites": [["Sr", "8g", 0.0342, 0.1344, 0.2351], ["Sr", "8g", 0.0829, 0.6235, 0.9916], ["Ca", "8g", 0.1673, 0.7224, 0.5209], ["Ga", "8g", 0.0601, 0.2081, 0.7314]], "relaxed_in": "r²SCAN", "starting_structure": "a calculated one from the Alexandria database"}, "values": {"log_moment_slope_with_log_volume": 0.82, "hydrostatic_bulk_modulus_GPa": 21.0}, "ground_state": {"method": "r²SCAN", "program": "dft", "energy_above_hull_meV_per_atom": 51, "magnetic_order": "ferromagnetic", "kind_of_order_is_decided_in_this_method": false}, "notes_on_the_results": {"notes": ["With 2% less and more volume (steps of 0.02 in ln V), and the shape and atoms relaxed, in the same magnetic order, the pressure changes by +0.43 and −0.41 GPa, which is a bulk modulus of 21.0 GPa. Each 1% of volume changes a by 0.37% and c by 0.25%.", "The integral of the spin density's size, which is 0.32 μB per atom, changes by −1.60% when squeezed and by +1.70% when stretched, so d ln m/d ln V is 0.82. The net moment changes by +0.001 and −0.001 μB per formula unit.", "Its elastic constants didn't settle whether the structure is mechanically stable, and these results are for it with its symmetry kept.", "The remaining notes are on the crystal's structure and ground state.", "The magnetic order is undecided, since the lowest states are too close to rank with confidence. DFT often gives a metal weak moments that the real one lacks, so this one's may not be real."]}, "run_times": {"this_property": ["r²SCAN relaxation in a fixed cell, 5 runs (16 atoms, 160 k-points, spin-polarised): from 42 s (1 step) to 1.8 min (3 steps) on 16 vCPUs (AMD EPYC), summing to 6.0 min."]}}